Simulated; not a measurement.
{"formula": "AgIn5O8", "space_group": "F-43m", "property": "optical response and colour of a metal", "method": {"name": "r²SCAN", "program": "dft", "known_error": "In our tests on 21 metals, its reflectance near 633 nm missed the measured one by 4 percentage points in the median, but by 19 to 28 in copper, TiN and AuAl₂, and in an earlier test by 38 in VN."}, "notes": ["The spectrum is that of independent particles, without local fields or spin–orbit coupling. The free electrons' damping isn't calculated, but taken as 0.1 eV. The transitions between bands are smeared by 0.1 eV, and their lifetimes, which would smooth peaks and dips, are left out.", "A reflectance is a flat surface's at normal incidence, and the colour is that of its mirror reflection in daylight. They and ε are means over polarisations. The film is free-standing and has that mean ε, and the sunlight is AM1.5G. The sphere is far smaller than the wavelength, and a value for a range is a mean over photon energy.", "The remaining notes are on the crystal's structure and ground state.", "r²SCAN puts Cu's and Ag's filled d levels too high, so such a compound's gap is typically 0.8 to 1.5 eV too narrow, and can close."], "caution": "Some of these results are doubtful; see the notes after them.", "structure": {"cell": {"a": 9.195}, "sites": [["Ag", "4a", 0, 0, 0], ["In", "4c", 0.25, 0.25, 0.25], ["In", "16e", 0.6274, 0.6274, 0.6274], ["O", "16e", 0.3841, 0.3841, 0.3841], ["O", "16e", 0.8594, 0.8594, 0.8594]], "relaxed_in": "r²SCAN", "starting_structure": "a calculated one from the Alexandria database"}, "values": {"unscreened_plasma_energy_of_free_electrons_eV": null, "lowest_plasmon_eV": null, "interband_onset_eV": null, "reflectance_percent": {"450 nm": 15, "550 nm": 13, "633 nm": 12, "650 nm": 12}, "permittivity_at_633_nm": {"ε1": 4.1, "ε2": 0.36}, "interband_ε2": {"0.5 eV": 5.4, "0.75 eV": 1.7, "1 eV": 0.95, "1.25 eV": 0.65, "1.5 eV": 0.5, "2 eV": 0.32, "3 eV": 1.0, "5 eV": 1.9}, "colour_CIELAB": {"L*": 42, "a*": 0, "b*": -6, "C*": 6}, "sunlight_absorbed_by_an_opaque_piece_percent": 88, "daylight_through_a_10_nm_film_percent": 93, "absorption_of_a_small_sphere_in_water_um2_per_um3": {"400 to 700 nm": 1.7, "700 to 1350 nm": 1.9}, "mean_interband_ε2_from_800_to_2500_nm": 1.4}, "ground_state": {"method": "r²SCAN", "program": "dft", "energy_above_hull_meV_per_atom": 113, "magnetic_order": "none"}, "notes_on_the_results": {"notes": ["In this method it is a semimetal, whose few free carriers depend on how the Fermi level is smeared. Their plasma energy comes out about 0.7 eV, which is too rough to count as a value, and the plasmon gets none either.", "Up to 8 eV, the mean ε₂ of the transitions between bands has local peaks of 2.7 at 3.8 eV and 2.7 at 4.5 eV. It is already over 1 at 0.3 eV, the lowest energy that is looked at, so no onset is given. But it falls under 1 higher up. Counting only energies below 5 eV, it stays there longest from 0.97 eV, and that stretch ends at 2.99 eV.", "Between 0.5 and 5 eV, a small sphere of it in water absorbs with its most prominent peak at 4.64 eV, where its cross-section for each volume is 22 μm² per μm³ and ε is 3.5 + 2.5i. The sphere's plasmon needs ε₁ near −3.5 and a small ε₂."]}, "run_times": {"this_property": ["r²SCAN single point with independent-particle optics (14 atoms, 7×7×7 k-mesh, 128 bands, k·p interpolation between the k-points): 54 s on 4 vCPUs (AMD EPYC)."]}}